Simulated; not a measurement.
{"formula": "Sr4P2Se", "space_group": "Fd-3m", "property": "vacancy", "of": {"defect": "Sr vacancy", "charge": 0}, "method": {"name": "r²SCAN+rVV10 supercell, relaxed in a fixed cell", "program": "dft", "known_error": "In 25 pure metals the vacancy's energy was 0.3 eV from the measured one on average and up to 1.1 eV off, and five vacancies other than O's in compounds with a gap were 0.2 to 1.1 eV too low; no alloy or metallic compound was checked, and of magnetic compounds only two oxides, whose O vacancies were 0.3 and 0.9 eV too high."}, "notes": ["It is in a supercell of 70 atoms that repeats every 12.7 Å.", "In the compound the chemical potential of Sr is at most its element's, and wherever it is lower, the vacancy costs less by as much.", "Only the neutral defect was calculated, though in a crystal with a gap a charged one may cost less.", "The remaining notes are on the crystal's structure and ground state.", "The gap in r²SCAN+rVV10 is typically 20 to 30% too narrow, by our tests."], "caution": "Some of these results are doubtful; see the notes after them.", "structure": {"origin_choice": 2, "cell": {"a": 12.725}, "sites": [["Sr", "32e", 0.2363, 0.2363, 0.2363], ["P", "16c", 0, 0, 0], ["Se", "8b", 0.375, 0.375, 0.375]], "relaxed_in": "r²SCAN+rVV10", "starting_structure": "a calculated one from the Alexandria database"}, "values": {"formation_energy_with_its_atom_put_in_its_element_eV": 5.1, "the_same_with_no_atom_moved_eV": 5.55, "element_as": "fcc Sr (space group Fm-3m, ferromagnetic in r²SCAN+rVV10, unlike the real metal; the moments lower that metal by about 8 meV per Sr atom)", "change_of_net_moment_muB": 2.0}, "ground_state": {"method": "r²SCAN+rVV10", "program": "dft", "energy_above_hull_meV_per_atom": 95, "magnetic_order": "none"}, "notes_on_the_results": {"notes": ["Those differ slightly, which adds to the error of any difference between the runs, and can by itself fail a check.", "Relaxing moves the nearest atoms: 3 P by between 0.09 Å inwards and 0.06 Å outwards; 1 Se by 1.97 Å outwards. The distances that shorten by 0.4 Å or more, to under 3.6 Å, are 2 Se–Sr from 5.34 to 3.54 Å.", "The crystal's gap in r²SCAN+rVV10 is 1.39 eV, and the vacancy leaves 2.0 empty states in it, about 0.5 eV above the valence band.", "One P lies 10.4 Å away, about as far as the supercell reaches, yet its bond to one Sr, which is 8.1 Å from the defect, goes from 3.02 to 3.17 Å. So the distortion may be that of the defect and its copies together, and a lone one's may differ. A learned potential (PET-OMat) gave DFT its first guess, and found no other low minimum by pushing the atoms around this vacancy. From the undistorted crystal, DFT reached the same energy. A further starting structure for DFT had a new bond between two of the vacancy's anions. That gave no clearly lower form. Also relaxed: the same site from a starting structure with bonded anions, 0.38 eV higher (its largest move is Se's 2.11 Å, its shortest new contact is P–P at 2.44 Å and its highest filled level lies about 0.4 eV above the valence band)."]}, "run_times": {"this_property": ["The learned potential PET-OMat, relaxations of a supercell with a vacancy (69 atoms, 1 defect position): 35 s on 16 vCPUs (Intel Xeon).", "r²SCAN+rVV10 relaxation in a fixed cell, 6 runs (3 k-points): from 37 s (70 atoms, 5 steps) to 1.8 min (69 atoms, 11 steps) on 16 vCPUs (AMD EPYC), summing to 7.1 min.", "r²SCAN+rVV10 single point, 9 runs (69 atoms, spin-polarised): from 39 s (3 k-points) to 4.6 min (3×3×3 k-mesh) on 16 vCPUs, summing to 11 min.", "r²SCAN+rVV10 single point, 2 runs (14 atoms): 6 s (15 k-points) and 14 s (135 k-points) on 4 vCPUs (AMD EPYC).", "r²SCAN+rVV10 single point, 3 runs (69 atoms, 3 k-points, spin-polarised): 6.1 to 8.2 min each on 16 vCPUs (AMD EPYC), summing to 21 min.", "Together these used 11 vCPU-hours.", "Its runs, timed or not, include those on the perfect crystal, but not any shared ones behind its element's energy."]}}